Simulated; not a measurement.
{"formula": "ZrTiSnO6", "space_group": "P4_2nm", "property": "orbital make-up of the electronic states", "method": {"name": "r²SCAN, with Löwdin's projections of the states", "program": "our DFT code", "known_error": "In our tests on 61 crystals, our DFT code and VASP agreed within 0.05 eV on a centre and 1 point on a share nine times in ten, but another choice of orbitals often changes a share by 10 to 60% of itself, and typically moves a centre by 0.1 eV, or by 0.3 for an early metal's d and 0.7 for a metal's p."}, "notes": ["Our DFT code projects the states on free atoms' orbitals, made orthogonal by Löwdin's method, and our own script averages over energy, so counts and shares are approximate.", "A shell's centre is the mean energy of the middle 80% of its filled states, over all its element's atoms, and its marks are the means around their 10% and 90% points. Its count includes its share of the bonds, so a formally empty shell has one too.", "What a shell has below the lowest energy that is counted, as in the 2s bands of N, O and F, is left out, so its count can be short.", "Energies are from the valence-band top, and states are counted down to −12 eV, or −17 for Sn 5s. A shell may have gaps between its marks, so its centre is a mean and needn't be a level. Weight in a distant band can pull a mark far out, and the centre too.", "The shares of the highest filled and the lowest empty state are means over any states that are degenerate with them. Those within 0.3 eV can differ, since a flatter band nearby can outweigh that state.", "The rest of the states lies in shells that aren't named, such as most elements' outer s, or in no orbital, as between the atoms. Most metals' empty p shells aren't projected on, so their neighbours' counts and shares take in part of that weight.", "These states are calculated without spin–orbit coupling, which would split Sn 5p.", "The remaining notes are on the crystal's structure and ground state.", "The gap in r²SCAN is typically 20 to 30% too narrow, by our tests."], "structure": {"cell": {"a": 4.747, "c": 9.418}, "sites": [["Zr", "2a", 0, 0, 0], ["Ti", "2a", 0, 0, 0.3313], ["Sn", "2a", 0, 0, 0.6669], ["O", "4c", 0.1888, 0.1888, 0.4948], ["O", "4c", 0.1922, 0.1922, 0.1763], ["O", "4c", 0.2048, 0.2048, 0.8312]], "relaxed_in": "r²SCAN", "starting_structure": "a calculated one from the Alexandria database"}, "values": {"filled_shells": {"Zr 4d": {"electrons_per_atom": 1.7, "centre_eV": -3.44, "lower_mark_eV": -5.4, "upper_mark_eV": -1.5}, "Ti 3d": {"electrons_per_atom": 1.9, "centre_eV": -3.4, "lower_mark_eV": -5.1, "upper_mark_eV": -1.8}, "Sn 5s": {"electrons_per_atom": 0.6, "centre_eV": -6.71, "lower_mark_eV": -7.0, "upper_mark_eV": -4.9}, "Sn 5p": {"electrons_per_atom": 0.8, "centre_eV": -4.28, "lower_mark_eV": -5.2, "upper_mark_eV": -2.3}, "O 2p": {"electrons_per_atom": 5.0, "centre_eV": -2.5, "lower_mark_eV": -4.9, "upper_mark_eV": -0.9}}, "shares_within_0.3_eV_of_the_valence_band_top_percent": {"O 2p": 99, "the rest": 1}, "shares_within_0.3_eV_of_the_conduction_band_bottom_percent": {"Ti 3d": 68, "Sn 5s": 12, "Zr 4d": 9, "O 2p": 9, "Sn 5p": 1, "the rest": 2}, "shares_of_the_highest_filled_state_percent": {"O 2p": 99}, "shares_of_the_lowest_empty_state_percent": {"Ti 3d": 64, "Sn 5s": 15, "Zr 4d": 13, "O 2p": 7, "the rest": 3}}, "ground_state": {"method": "r²SCAN", "program": "our DFT code", "energy_above_hull_meV_per_atom": 62, "magnetic_order": "none"}, "run_times": {"this_property": ["Our DFT code, r²SCAN single point with density of states (18 atoms, 108 k-points, 864-point k-mesh for the density of states): 26 s on 16 vCPUs (AMD EPYC)."]}}